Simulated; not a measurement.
{"formula": "Ag2ZnSnS4", "space_group": "I-4", "property": "band gap under pressure", "method": {"name": "r²SCAN, from cells of slightly less and more volume with the shape and atoms relaxed, at 0 K", "program": "dft", "known_error": "In our tests of r²SCAN on nine mostly stiff crystals without moments, the gap's dE/d ln V was on average 1.0 eV from the measured one and its dE/dP 7 meV per GPa, though a soft crystal's error per GPa can be many times that."}, "notes": ["The slopes leave out spin–orbit coupling, which can change them.", "The remaining notes are on the crystal's structure and ground state.", "r²SCAN puts Cu's and Ag's filled d levels too high, so such a compound's gap is typically 0.6 to 1.1 eV too narrow, and can close."], "values": {"gap_slope_with_pressure_meV_per_GPa": 21.0, "gap_slope_with_log_volume_eV": -1.3, "least_direct_gap_slope_with_log_volume_eV": -1.3, "hydrostatic_bulk_modulus_GPa": 61.6}, "structure": {"cell": {"a": 5.818, "c": 10.861}, "sites": [["Ag", "2a", 0, 0, 0], ["Ag", "2c", 0, 0.5, 0.25], ["Zn", "2b", 0, 0, 0.5], ["Sn", "2d", 0, 0.5, 0.75], ["S", "8g", 0.2238, 0.2448, 0.6213]], "relaxed_in": "r²SCAN", "starting_structure": "a calculated one from the Alexandria database"}, "ground_state": {"method": "r²SCAN", "program": "dft", "energy_above_hull_meV_per_atom": 0, "band_gap_eV": 0.96, "band_gap_with_spin_orbit_eV": 0.95, "magnetic_order": "none"}, "notes_on_the_results": {"notes": ["With 2% less and more volume (steps of 0.02 in ln V), and the shape and atoms relaxed, the pressure changes by +1.29 and −1.17 GPa, which is a bulk modulus of 61.6 GPa. Each 1% of volume changes a by 0.30% and c by 0.41%.", "The r²SCAN gap changes by +26 meV when squeezed and by −26 meV when stretched, so dE/d ln V is −1.30 eV and dE/dP is 21.0 meV per GPa.", "The gap stays direct, so the least direct gap has nearly the same slope."]}, "run_times": {"this_property": ["r²SCAN relaxation in a fixed cell, 5 runs (8 atoms, 200 k-points): from 5 s (1 step) to 9 s (3 steps) on 16 vCPUs (AMD EPYC), summing to 36 s.", "r²SCAN single point with band energies, 3 runs (8 atoms, 128 k-points, bands at 44 k-points): 13 to 17 s each on 4 vCPUs (AMD EPYC), summing to 46 s.", "Together these used 13 vCPU-minutes."]}}